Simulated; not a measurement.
{"formula": "FeSc2S4", "space_group": "Fd-3m", "property": "Bader charges", "method": {"name": "r²SCAN, with Bader's analysis of the density", "program": "our DFT code", "known_error": "In our tests on over 100 crystals, our DFT code's and VASP's mean charges of an element differed by 0.01 e in the median, and by about 0.3 e at most, in perchlorates, where our DFT code's match a calculation with all the electrons."}, "notes": ["A Bader charge is not an oxidation state: in a salt it's usually smaller, and in an alloy it also counts how the atoms share the space.", "Our own script averages the atoms' charges, and gives any maximum of the density on a bond between two like atoms of a non-metal or metalloid to those atoms.", "The remaining notes are on the crystal's structure and ground state.", "r²SCAN can choose the wrong magnetic order, or give one to a crystal that really has none."], "caution": "The crystal's structure or ground state is in some doubt; see the notes after the results.", "structure": {"origin_choice": 2, "cell": {"a": 10.501}, "sites": [["Fe", "8a", 0.125, 0.125, 0.125], ["Sc", "16d", 0.5, 0.5, 0.5], ["S", "32e", 0.2544, 0.2544, 0.2544]], "relaxed_in": "r²SCAN", "starting_structure": "a measured one from the Crystallography Open Database"}, "values": {"mean_charges_e": {"Fe": 1.15, "Sc": 1.88, "S": -1.23}, "mean_basin_volumes_Å3": {"Fe": 13.8, "Sc": 10.0, "S": 27.7}}, "ground_state": {"method": "r²SCAN", "program": "our DFT code", "energy_above_hull_meV_per_atom": 29, "magnetic_order": "antiferromagnetic"}, "notes_on_the_results": {"notes": ["The remaining notes are on the crystal's structure and ground state.", "In its magnetic order, a distortion strains the crystal by up to 0.5% and shifts atoms by up to 0.02 Å, which is averaged out in the structure that is given.", "Calculated moments can open a gap as narrow as this crystal's in one that is really a metal, as r²SCAN's do in TaSe₂, though a real gap may also be wider."]}, "run_times": {"this_property": ["Our DFT code, r²SCAN single point with Bader charges (28 atoms, 64 k-points, spin-polarised): 43 s on 16 vCPUs (AMD EPYC)."]}}